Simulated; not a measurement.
{"formula": "Sc8Fe2Zn", "space_group": "Imm2", "property": "relaxed structure and formation energy", "method": {"name": "r²SCAN", "program": "dft", "known_error": "On magnetic metals in our tests, it missed measured formation enthalpies by 0.08 eV per atom and volumes by 2% on average. Its competing phases and elements may have used any of our builds. Put on one zero, their energies agreed within 0.13 meV per atom in nine of ten, but about one magnetic run in fifty ended in another state."}, "notes": ["A learned potential took the relaxation's first steps, and DFT finished it. No distortion of lower symmetry was looked for, except any that an order of spins or orbitals brings, so the crystal may be unstable against one.", "The hull is built from a list of measured and predicted phases of these elements, in the same method. Most of those were relaxed by a learned potential and then loosely by DFT, which in a few left the potential's cell as it was.", "In our tests the cohesive energies of 22 transition metals missed by 0.4 eV per atom on average, and a compound carries its elements' errors in proportion.", "The states at the Fermi level are averaged over about 0.1 eV.", "A label such as Sc1 counts that element's sites, in the structure's order.", "The formation energy is relative to hcp Sc (ferromagnetic in r²SCAN, unlike the real metal; the moments lower that metal by about 40 meV per Sc atom), ferromagnetic bcc Fe and hcp Zn.", "Our list of phases has no other structure of this formula, so none was compared.", "r²SCAN puts the magnetic metals Cr, Fe and Co too low in energy beside many of their compounds, so one that has been made can seem unstable, most of all where that element is among its competing phases. In our tests, the formation energies of CoSb, Co₂P, Zr₂Co, HfCo₂, FeGe, FeSi and Cr₃Si lay about 0.1 to 0.2 eV per atom above measured ones, but those of Pt's alloys with Cr or Fe (CrPt₃, FePt, FePt₃ and Fe₃Pt) lay about as far below.", "r²SCAN can give a metal moments that are too large, or that the real one lacks, and can choose the wrong order."], "values": {"formation_energy_eV_per_atom": -0.047, "energy_above_hull_meV_per_atom": 79, "cohesive_energy_eV_per_atom": 3.96, "band_gap_eV": 0.0, "states_at_fermi_level_per_eV_per_atom": 0.65, "unenhanced_sommerfeld_coefficient_mJ_per_K2_per_mol_of_atoms": 1.52, "density_g_per_cm3": 3.94, "volume_Å3_per_atom": 20.58, "magnetic_order": "antiferromagnetic", "kind_of_order_is_decided_in_this_method": true, "net_moment_μB_per_formula_unit": 0.0, "dimensions_of_bonding": 3, "is_polar": true, "nearest_neighbours_Å": {"Sc–Fe": 2.6, "Sc–Zn": 2.68}, "neighbours": {"Sc1": "1 Zn at 2.68 Å and 10 Sc at 3.05 to 3.42 Å", "Sc2": "2 Fe at 2.70 Å (125° apart), 8 Sc (2 at 3.05, 2 at 3.22 and 4 at 3.39 Å) and 2 Zn at 3.07 Å [distorted cuboctahedron]", "Sc3": "1 Zn at 2.71 Å, 3 Fe (1 at 2.93 and 2 at 2.99 Å) and 10 Sc at 3.05 to 3.52 Å", "Sc4": "3 Fe (1 at 2.69 and 2 at 2.79 Å) and 8 Sc at 3.05 to 3.52 Å", "Sc5": "1 Fe at 2.60 Å, 2 Zn at 3.02 Å and 10 Sc at 3.05 to 3.47 Å", "Fe": "8 Sc at 2.60 to 2.99 Å", "Zn": "9 Sc at 2.68 to 3.07 Å"}, "lowest_mixture_of_other_formulas": [{"formula": "Sc", "share_of_atoms": 0.455}, {"formula": "ScFe2", "space_group": "Fd-3m", "share_of_atoms": 0.273, "formation_energy_eV_per_atom": -0.164, "structure_is_from": "the Materials Project"}, {"formula": "Sc2Zn", "space_group": "Pnma", "share_of_atoms": 0.273, "formation_energy_eV_per_atom": -0.295, "structure_is_from": "OQMD"}], "energy_above_that_mixture_meV_per_atom": 79}, "structure": {"cell": {"a": 4.789, "b": 14.56, "c": 6.493}, "sites": [["Sc", "2a", 0, 0, 0], ["Sc", "2b", 0, 0.5, 0.2086], ["Sc", "4d", 0, 0.1607, 0.6242], ["Sc", "4d", 0, 0.2104, 0.0937], ["Sc", "4d", 0, 0.3881, 0.7813], ["Fe", "4d", 0, 0.3354, 0.3994], ["Zn", "2a", 0, 0, 0.4133]], "relaxed_in": "r²SCAN", "before_relaxation": {"source": "a calculated one from the Alexandria database", "space_group": "Imm2", "cell": {"a": 4.834, "b": 14.408, "c": 6.268}, "sites": [["Sc", "2a", 0, 0, 0], ["Sc", "2b", 0, 0.5, 0.2205], ["Sc", "4d", 0, 0.1634, 0.6321], ["Sc", "4d", 0, 0.2114, 0.1005], ["Sc", "4d", 0, 0.3878, 0.7685], ["Fe", "4d", 0, 0.3312, 0.4035], ["Zn", "2a", 0, 0, 0.423]]}}, "run_times": {"relaxation_and_ground_state": ["The learned potential PET-OMat, first guess at the structure, which DFT may not use (11 atoms): 7 s on 4 vCPUs (Intel Xeon).", "r²SCAN single point, 4 runs (11 atoms): from 17 s (192 k-points, light settings) to 38 s (192 k-points, spin-polarised, light settings) on 4 vCPUs (AMD EPYC), summing to 1.9 min.", "r²SCAN single point, 27 runs (spin-polarised): from 14 s (11 atoms, 256 k-points, light settings) to 95 s (22 atoms, 240 k-points) on 16 vCPUs (AMD EPYC), summing to 18 min.", "r²SCAN relaxation, 7 runs (spin-polarised): from 28 s (11 atoms, 144 k-points, 6 steps) to 2.4 min (22 atoms, 100 k-points, 6 steps) on 16 vCPUs, summing to 8.3 min.", "r²SCAN single point, 2 runs (11 atoms, spin-polarised, light settings): 36 s (200 k-points) and 41 s (240 k-points) on 16 vCPUs (AMD EPYC).", "r²SCAN single point with band energies (22 atoms, 216 k-points, bands at 115 k-points, spin-polarised): 2.0 min on 16 vCPUs (AMD EPYC).", "Together these used 7.9 vCPU-hours."]}}